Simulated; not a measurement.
{"formula": "Sr5Al2As6", "space_group": "Pbam", "property": "band gap under pressure", "method": {"name": "r²SCAN+rVV10, from cells of slightly less and more volume with the shape and atoms relaxed, at 0 K", "program": "dft", "known_error": "In our tests of r²SCAN on nine mostly stiff crystals without moments, the gap's dE/d ln V was on average 1.0 eV from the measured one and its dE/dP 7 meV per GPa, though a soft crystal's error per GPa can be many times that."}, "caution": "Some of these results are doubtful; see the notes after them.", "structure": {"cell": {"a": 11.975, "b": 13.699, "c": 4.267}, "sites": [["Sr", "2a", 0, 0, 0], ["Sr", "4g", 0.0879, 0.2535, 0], ["Sr", "4g", 0.1747, 0.5118, 0], ["Al", "4h", 0.1741, 0.7094, 0.5], ["As", "4g", 0.1607, 0.8096, 0], ["As", "4h", 0.0097, 0.4085, 0.5], ["As", "4h", 0.1613, 0.1005, 0.5]], "relaxed_in": "r²SCAN+rVV10", "starting_structure": "a calculated one from the Alexandria database"}, "values": {"gap_slope_with_pressure_meV_per_GPa": 1.0, "gap_slope_with_log_volume_eV": -0.05, "least_direct_gap_slope_with_log_volume_eV": -0.06, "hydrostatic_bulk_modulus_GPa": 49.9}, "ground_state": {"method": "r²SCAN+rVV10", "program": "dft", "energy_above_hull_meV_per_atom": 19, "band_gap_eV": 0.5, "magnetic_order": "none"}, "notes_on_the_results": {"notes": ["With 2% less and more volume (steps of 0.02 in ln V), and the shape and atoms relaxed, the pressure changes by +1.04 and −0.95 GPa, which is a bulk modulus of 49.9 GPa. Each 1% of volume changes a by 0.32%, b by 0.38% and c by 0.30%.", "The r²SCAN+rVV10 gap changes by 0 meV when squeezed and by −2 meV when stretched, so dE/d ln V is −0.05 eV and dE/dP is 1.0 meV per GPa. The two sides differ, so that slope is rough.", "The gap stays direct, so the least direct gap has nearly the same slope.", "A slope of under 1 eV in the volume is within the method's error, so even its sign is unsure.", "The remaining notes are on the crystal's structure and ground state.", "In r²SCAN+rVV10, a gap as narrow as this crystal's is often half the real one, or less."]}, "run_times": {"this_property": ["r²SCAN+rVV10 relaxation in a fixed cell, 6 runs (26 atoms, 56 k-points): from 41 s (3 steps) to 2.6 min (6 steps) on 16 vCPUs (Intel Xeon), summing to 7.4 min.", "r²SCAN+rVV10 single point with band energies, 3 runs (26 atoms, 40 k-points, bands at 16 k-points): 21 to 39 s each on 16 vCPUs (Intel Xeon), summing to 97 s.", "Together these used 2.4 vCPU-hours."]}}